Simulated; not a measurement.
{"formula": "Sc2CF2", "space_group": "P-3m1", "property": "point defect", "of": {"defect": "F on C's site"}, "method": {"name": "HSE06 supercell at one k-point, with the atoms held where r²SCAN+rVV10 left them after a search in PBEsol, and corrected for its size", "program": "VASP 6.6.1, with our DFT code for the band gap and the permittivities, and pydefect 0.10.1 for the correction"}, "notes": ["Charges from +3 to −1 were calculated, in a supercell of 90 atoms whose images lie 9.9 Å apart. There, at one mean-value k-point, away from Γ, VASP relaxed 18 defect structures with PBEsol, and then, with r²SCAN+rVV10, the best at each charge that the defect held. A relaxation stops, often at its first step in the second functional, once it is predicted to gain under 4 meV more in the first or 8 meV in the second, and that gain is counted. One that runs out of steps may have up to 50 meV left. The size correction (after Kumagai and Oba) uses a static permittivity of 10 to 31 by axis.", "Each charge's spin was chosen at a k-point that splits degenerate levels, and in PBEsol unless another came close there, so a higher one may be the true one. Only the nearest neighbours are listed, so longer bonds may be left out.", "The remaining notes are on the crystal's structure and ground state.", "The gap in r²SCAN+rVV10 is typically 20 to 30% too narrow, by our tests."], "caution": "Some of these results are doubtful; see the notes after them.", "values": {"host_band_gap_eV": 1.85, "stable_charges": [3, 2, 1, 0], "transition_levels": [{"charges": "+3/+2", "above_valence_band_eV": null, "below_conduction_band_eV": null}, {"charges": "+2/+1", "above_valence_band_eV": null, "below_conduction_band_eV": null}, {"charges": "+1/0", "above_valence_band_eV": null, "below_conduction_band_eV": null}]}, "structure": {"cell": {"a": 3.302, "c": 6.435}, "sites": [["Sc", "2d", "1/3", "2/3", 0.1954], ["C", "1a", 0, 0, 0], ["F", "2d", "1/3", "2/3", 0.6367]], "relaxed_in": "r²SCAN+rVV10", "starting_structure": "a calculated one from the Open Quantum Materials Database"}, "ground_state": {"method": "r²SCAN+rVV10", "program": "our DFT code", "energy_above_hull_meV_per_atom": 0, "magnetic_order": "none"}, "notes_on_the_results": {"notes": ["VASP then ran HSE06 on five of the defect's structures and on the perfect cell, with the atoms held. Those are the states that were stable in r²SCAN or might become so, and the hybrid hasn't tested any other charge. The valence-band top is the perfect cell's highest level, moved by r²SCAN's step from its k-point to the true top, and the gap of 1.9 eV is HSE06's by our DFT code.", "A carrier is widely spread in the hybrid. In so small a cell its exchange with itself and the size correction then make its level too deep, so that isn't settled.", "As the Fermi level rises through the gap, the defect's charge goes from +3 to +2, then +1, then 0. (+3/+2) isn't settled, and came out 1.29 eV above the valence-band top and 0.56 eV below the conduction-band bottom. (+2/+1) isn't settled, and came out 1.57 eV above the valence-band top and 0.29 eV below the conduction-band bottom. (+1/0) isn't settled, and came out 1.82 eV above the valence-band top and 0.04 eV below the conduction-band bottom. No negative state was found to be stable in the gap.", "Counting from the valence-band top, the study from r²SCAN+rVV10's energies, in the same gap, has (+3/+2) at 1.47 eV; (+2/+1) at 1.70 eV; (+1/0) not settled.", "At a charge of +3, it has 6 Sc at 2.46 Å and 6 F at 2.82 Å, where C had 6 Sc at 2.28 Å and 3 F at 3.02 Å. At a charge of +2, with one unpaired electron, it has 6 Sc at 2.43 to 2.47 Å and 6 F at 2.82 to 2.85 Å, where C had 6 Sc at 2.28 Å and 6 F at 3.02 Å. At a charge of +1, with two unpaired electrons, it has 6 Sc at 2.44 Å and 6 F at 2.85 Å, where C had 6 Sc at 2.28 Å and 6 F at 3.02 Å. At a charge of 0, with one unpaired electron, it has 6 Sc at 2.42 to 2.45 Å and 6 F at 2.86 Å, where C had 6 Sc at 2.28 Å and 6 F at 3.02 Å.", "In HSE06 some of the charge is in a band at a charge of −1, so that state is left out.", "At a charge of +2, +1 and 0 a carrier has a wide orbital, which in so small a cell gains up to 0.12 eV too much by exchange with itself, so it may be bound that much less.", "Not every starting structure settled in the search for a distortion that traps an electron at a charge of +3, so a lower state at a charge of +2 may have been missed.", "In r²SCAN another spin lay about as low at a charge of +1. The hybrid wasn't run with that spin, so such a charge may be more stable than it seems here."], "on_the_method": {"known_error": "This sort of defect wasn't checked systematically, but donors' levels deeper than 0.1 eV were 0.3 eV from measured ones on average, and anion vacancies' 0.5 eV."}}, "run_times": {"this_property": ["Our DFT code, r²SCAN single point, 2 runs (5 atoms): 3 s (726 k-points) and 4 s (196 k-points) on 4 vCPUs (AMD EPYC).", "Our DFT code, r²SCAN single point with band energies, 2 runs (5 atoms, 196 k-points): 3 s (bands at 132 k-points) and 4 s (bands at 22 k-points) on 4 vCPUs (AMD EPYC).", "Our DFT code, HSE06 single point with band energies (5 atoms, 288 k-points, bands at 1 k-point): 20 s on 16 vCPUs (Intel Xeon).", "Our DFT code, r²SCAN single point with band energies (5 atoms, 375 k-points, bands at 4 k-points): 6 s on 4 vCPUs (Intel Xeon).", "Our DFT code, r²SCAN DFPT Γ-point phonons, permittivity and Born charges with their ground state (5 atoms, 288 k-points, further k-points of its own for the field's response): 47 s on 4 vCPUs (Intel Xeon).", "pydefect, finite-size charge corrections, 28 runs: 2 to 5 s each on 4 vCPUs, summing to 77 s.", "Its runs, timed or not, include those on the perfect crystal, and the semilocal search for the defect's structures."]}}